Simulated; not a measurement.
{"formula": "BaPdIrO6", "space_group": "P312", "property": "relaxed structure and formation energy", "method": {"name": "r²SCAN", "program": "our DFT code", "known_error": "On oxides and halides in our tests, it missed measured formation enthalpies by 0.07 eV per atom and volumes by 1% on average. Its competing phases and elements may have used one too. Put on one zero, their energies agreed within 0.13 meV per atom in nine of ten, but about one magnetic run in fifty ended in another state."}, "notes": ["A learned potential took the relaxation's first steps, and DFT finished it. No distortion of lower symmetry was looked for, except any that an order of spins or orbitals brings, so the crystal may be unstable against one.", "The values with spin–orbit coupling rest on a further run, with no atom moved and the spins started along c. All the others leave it out. In our tests on six compounds, our DFT code and VASP differed by 0.01 eV per atom on average in the coupling's effect on the formation energy.", "The hull is built from a list of measured and predicted phases of these elements, in the same method. Most of those were relaxed by a learned potential and then loosely by DFT, which in a few left the potential's cell as it was.", "In our tests the cohesive energies of 22 transition metals missed by 0.4 eV per atom on average, and a compound carries its elements' errors in proportion.", "The formation energy is relative to bcc Ba, fcc Pd (ferromagnetic in r²SCAN, unlike the real metal; the moments lower that metal by about 10 meV per Pd atom), fcc Ir and O₂ molecules.", "Our list of phases has no other structure of this formula, so none was compared.", "Its gap is called direct or indirect in the zone of the magnetic cell, which is twice as large as the crystal's primitive cell and folds its bands.", "The magnetic orders were compared without spin–orbit coupling, which is strong on Ir, and can change which is lowest.", "r²SCAN can choose the wrong magnetic order, or give one to a crystal that really has none."], "caution": "Some of these results are doubtful; see the notes after them.", "structure": {"cell": {"a": 5.228, "c": 5.766}, "sites": [["Ba", "1a", 0, 0, 0], ["Pd", "1d", "1/3", "2/3", 0.5], ["Ir", "1f", "2/3", "1/3", 0.5], ["O", "6l", 0.3784, 0.0094, 0.6859]], "relaxed_in": "r²SCAN", "before_relaxation": {"source": "a calculated one from the Alexandria database", "space_group": "P312", "cell": {"a": 5.328, "c": 5.78}, "sites": [["Ba", "1a", 0, 0, 0], ["Pd", "1d", "1/3", "2/3", 0.5], ["Ir", "1f", "2/3", "1/3", 0.5], ["O", "6l", 0.3809, 0.0105, 0.6878]]}}, "values": {"formation_energy_eV_per_atom": -1.25, "energy_above_hull_meV_per_atom": 11, "cohesive_energy_eV_per_atom": 4.62, "band_gap_eV": 0.6, "gap_is_direct": false, "least_direct_gap_eV": 0.72, "density_g_per_cm3": 6.47, "volume_Å3_per_atom": 15.16, "magnetic_order": "antiferromagnetic", "kind_of_order_is_decided_in_this_method": true, "net_moment_μB_per_formula_unit": 0.0, "formation_energy_with_spin_orbit_eV_per_atom": -1.264, "band_gap_with_spin_orbit_eV": 0.58, "dimensions_of_bonding": 3, "is_polar": false, "nearest_neighbours_Å": {"Ir–O": 1.93, "Pd–O": 2.0, "Ba–O": 2.66}, "neighbours": {"Ba": "6 O at 2.66 Å [BaO₆ octahedron, angles 79 to 102°]", "Pd": "6 O at 2.00 Å [PdO₆ octahedron, angles 78 to 95°]", "Ir": "6 O at 1.93 Å [IrO₆ octahedron, angles 81 to 95°]", "O": "1 Ir at 1.93 Å, 1 Pd at 2.00 Å (Ir–O–Pd 100°) and 1 Ba at 2.66 Å"}, "shortest_distances_of_other_pairs_Å": {"Pd–Ir": 3.02}, "lowest_mixture_of_other_formulas": [{"formula": "Ba4Ir6O19", "space_group": "I23", "share_of_atoms": 0.403, "formation_energy_eV_per_atom": -1.574, "structure_is_by_analogy": true}, {"formula": "BaPd8O16", "space_group": "P2/c", "share_of_atoms": 0.347, "formation_energy_eV_per_atom": -0.733, "structure_is_by_analogy": true}, {"formula": "Ba3Ir2O9", "space_group": "R-3c", "share_of_atoms": 0.194, "formation_energy_eV_per_atom": -1.912, "structure_is_from": "Alexandria"}, {"formula": "O2", "space_group": "C2/m", "share_of_atoms": 0.056, "formation_energy_eV_per_atom": -0.028, "structure_is_from": "the Materials Project"}], "energy_above_that_mixture_meV_per_atom": 11}, "notes_on_the_results": {"notes": ["Through its 6 O, Ba shares corners with 6 Pd and 6 Ir. Through its 6 O, Pd shares edges with 3 Ir, and corners with 6 Ba. Through its 6 O, Ir shares edges with 3 Pd, and corners with 6 Ba.", "Without a U, the gap in r²SCAN of a compound with moments on an open d shell can be several times too narrow."]}, "run_times": {"relaxation_and_ground_state": ["The learned potential PET-MAD, first guess at the structure, which DFT may not use (9 atoms): 13 s on 4 vCPUs (Intel Xeon).", "Our DFT code, r²SCAN single point, 9 runs: from 10 s (9 atoms, 150 k-points, light settings) to 37 s (9 atoms, 384 k-points, spin-polarised) on 4 vCPUs (AMD EPYC), summing to 3.2 min.", "Our DFT code, r²SCAN single point, 3 runs (18 atoms, spin-polarised): from 14 s (96 k-points, light settings) to 21 s (90 k-points, light settings) on 16 vCPUs (AMD EPYC), summing to 49 s.", "Our DFT code, r²SCAN relaxation (9 atoms, 150 k-points, spin-polarised, 5 steps): 12 s on 16 vCPUs (AMD EPYC).", "Our DFT code, r²SCAN single point with band energies, 2 runs (18 atoms, 196 k-points, spin-polarised): 22 s (bands at 28 k-points) and 34 s (bands at 70 k-points) on 16 vCPUs (AMD EPYC).", "Our DFT code, r²SCAN single point with band energies (18 atoms, 75 k-points, bands at 8 k-points, spin-polarised): 30 s on 4 vCPUs (AMD EPYC).", "Our DFT code, r²SCAN+SOC single point with band energies (18 atoms, 75 k-points, bands at 8 k-points): 64 s on 16 vCPUs (AMD EPYC).", "Together these used 64 vCPU-minutes."]}}